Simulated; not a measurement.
{"formula": "YScFe4", "space_group": "F-43m", "property": "magnetocrystalline anisotropy and orbital moments", "method": {"name": "r²SCAN with spin–orbit coupling, by second variation with a local stand-in for r²SCAN's exchange–correlation kernel in the spins' response", "program": "dft", "known_error": "We haven't tested its orbital moments against measurements."}, "notes": ["Orbital moments are means over a site's atoms, within atomic spheres, in second variation, and positive where parallel to the atom's spin.", "The finest k-mesh has 432 points, with 63 empty bands and a smearing of 0.1 eV.", "The remaining notes are on the crystal's structure and ground state.", "r²SCAN puts the magnetic metals Cr, Fe and Co too low in energy beside many of their compounds, so one that has been made can seem unstable, most of all where that element is among its competing phases.", "r²SCAN can give a metal moments that are too large, or that the real one lacks, and can choose the wrong order."], "values": {"anisotropy_constant_MJ_per_m3": null, "spin_magnetisation_T": 0.88, "orbital_moments_μB": {"spins along a": {"Y": -0.005, "Sc": -0.003, "Fe": 0.037}}}, "structure": {"cell": {"a": 7.21}, "sites": [["Y", "4a", 0, 0, 0], ["Sc", "4c", 0.25, 0.25, 0.25], ["Fe", "16e", 0.6248, 0.6248, 0.6248]], "relaxed_in": "r²SCAN", "starting_structure": "a calculated one from the Materials Project"}, "ground_state": {"method": "r²SCAN", "program": "dft", "energy_above_hull_meV_per_atom": 44, "magnetic_order": "ferrimagnetic"}, "notes_on_the_results": {"notes": ["Spin–orbit coupling is added to the collinear state by second variation. In r²SCAN the spin moments within atomic spheres are Y −0.52, Sc −0.80, Fe 2.53 μB.", "The crystal and its order are cubic, so to second order in the coupling no direction is favoured. The fourth-order constant that is left isn't calculated. In a metal it is usually some hundredths of a MJ/m³, but can be much more where an atom has a large orbital moment."]}, "run_times": {"this_property": ["r²SCAN single point with force-theorem magnetic anisotropy (6 atoms, 432 k-points, spin-polarised): 48 s on 4 vCPUs (Intel Xeon)."]}}